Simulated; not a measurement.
{"formula": "SrBiMn2O6", "space_group": "I4mm", "property": "electric field gradients and quadrupole couplings", "method": {"name": "r²SCAN+U (U = 1.7 eV on Mn)", "program": "dft", "known_error": "In our tests on 74 crystals, none a known magnet or with a U, 83 quadrupole couplings lay typically 10% from the measured ones, but small ones can be far off, and in four salts with nearly degenerate d orbitals Fe's Mössbauer splittings were mostly 1.6 to 3 times too large."}, "notes": ["The gradients are for atoms at rest. Vzz is the tensor's principal value of largest size. A coupling is the size of eQVzz/h, for the isotope's tabulated quadrupole moment Q (Stone, IAEA, INDC(NDS)-0833, 2021, and for Bi arXiv:2503.19488). A site's number counts its element's sites in the structure's order. The gradients are calculated with harder PAW data than usual, which can change the gradients at elements other than Bi by about a tenth.", "Spin–orbit coupling is left out, which can move the gradients at and beside Bi. In our tests it moved some heavy elements' by next to nothing, and Bi's in Bi₂Se₃ by over half.", "The gradients are those of the magnetic state, whose order, uneven filling of the orbitals or slight distortion can give a site a gradient or an asymmetry that the structure's symmetry forbids. Where it makes a site's atoms differ, the largest is given. An NQR line leaves out the hyperfine field of that order, which would split it.", "The remaining notes are on the crystal's structure and ground state.", "r²SCAN+U can choose the wrong magnetic order, or give one to a crystal that really has none."], "caution": "Some of these results are doubtful; see the notes after them.", "structure": {"cell": {"a": 5.478, "c": 7.802}, "sites": [["Sr", "2a", 0, 0, 0], ["Bi", "2a", 0, 0, 0.4554], ["Mn", "4b", 0, 0.5, 0.2566], ["O", "4b", 0, 0.5, 0.0129], ["O", "8c", 0.238, 0.238, 0.2738]], "relaxed_in": "r²SCAN+U (U = 1.7 eV on Mn)", "starting_structure": "a calculated one from the Materials Project"}, "values": {"sites": {"Sr": {"Vzz_1e21_V_per_m2": 1.99, "asymmetry": 0.0, "isotope": "87Sr", "quadrupole_coupling_size_MHz": 14.7, "highest_NQR_line_MHz": 2.45}, "Bi": {"Vzz_1e21_V_per_m2": -28.0, "asymmetry": 0.0, "Vzz_axis": "along c", "isotope": "209Bi", "quadrupole_coupling_size_MHz": 285, "highest_NQR_line_MHz": 47.6}, "Mn": {"Vzz_1e21_V_per_m2": 0.74, "asymmetry": 0.56, "isotope": "55Mn", "quadrupole_coupling_size_MHz": 5.94, "highest_NQR_line_MHz": 1.69}, "O1": {"Vzz_1e21_V_per_m2": 9.91, "asymmetry": 0.39, "isotope": "17O", "quadrupole_coupling_size_MHz": 6.13, "highest_NQR_line_MHz": 1.79}, "O2": {"Vzz_1e21_V_per_m2": 7.97, "asymmetry": 0.94, "isotope": "17O", "quadrupole_coupling_size_MHz": 4.94, "highest_NQR_line_MHz": 1.32}}}, "ground_state": {"method": "r²SCAN+U", "program": "dft", "energy_above_hull_meV_per_atom": 18, "magnetic_order": "ferromagnetic"}, "notes_on_the_results": {"notes": ["By Löwdin's projections, Bi's p orbital along the axis of Vzz holds 0.60 electrons, and the two across it 0.51 each on average. These counts move charge from anions to cations, so they compare only between sites with like neighbours, and to about 0.03 electron. In our tests an imbalance of under 0.2 electron followed the gradient poorly.", "At Sr, Mn, O1 and O2, a coarser mesh of k-points may change the gradient by up to a quarter, or by 0.04 × 10²¹ V/m² where it is small.", "Where the asymmetry is near 1, Vzz's sign and axis say little.", "The remaining notes are on the crystal's structure and ground state.", "Another structure of this formula, one from the Materials Project in space group Cm, lies 7 meV per atom below the crystal.", "The electrons with a U may settle in several states, and this is the lowest that a search found in this cell.", "The crystal comes out as a metal with its U, which suits insulators: a U favours moments, and an order of charges or orbitals that would open a gap can be missed."]}, "run_times": {"this_property": ["r²SCAN+U single point with electric field gradients, 2 runs (10 atoms, spin-polarised, 800 eV cutoff): 96 s (12×12×12 k-mesh) and 2.2 min (15×15×15 k-mesh) on 16 vCPUs (AMD EPYC).", "r²SCAN+U single point (10 atoms, 9×9×9 k-mesh, spin-polarised): 71 s on 4 vCPUs (AMD EPYC).", "Together these used 65 vCPU-minutes."]}}